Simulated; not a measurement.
{"formula": "Ga3Al2P3S3", "space_group": "Pmm2", "property": "spin–orbit splittings at the band edges", "method": {"name": "r²SCAN with spin–orbit coupling", "program": "dft", "known_error": "In our tests on 11 semiconductors with no atom heavier than tellurium, r²SCAN's split-off energies were typically 5% under the measured ones (in Carrier and Wei, arXiv:cond-mat/0403409), while its gaps are usually too narrow, and its spin splittings have had only one test against measurement (Sakano et al., arXiv:1205.3005)."}, "notes": ["The bands, and so the gap, were made self-consistent with spin–orbit coupling, with no atom moved.", "Coordinates of k are in the reciprocal axes of the conventional cell.", "The remaining notes are on the crystal's structure and ground state.", "The gap in r²SCAN is typically 20 to 30% too narrow, by our tests."], "structure": {"cell": {"a": 3.784, "b": 11.364, "c": 5.423}, "sites": [["Ga", "1a", 0, 0, 0], ["Ga", "2h", 0.5, 0.1678, 0.492], ["Al", "2g", 0, 0.344, 0.9824], ["P", "1c", 0.5, 0, 0.7445], ["P", "2g", 0, 0.1737, 0.2393], ["S", "1b", 0, 0.5, 0.2175], ["S", "2h", 0.5, 0.3362, 0.7348]], "relaxed_in": "r²SCAN", "starting_structure": "a calculated one, made by putting other elements into a structure from the Materials Project or the Crystallography Open Database and relaxing it with the learned potential PET-OMat"}, "values": {"r²SCAN_gap_without_the_coupling_eV": 2.2, "r²SCAN_gap_with_the_coupling_eV": 2.2, "valence_top_at": "near k = (0, 0, 0.08)", "conduction_bottom_at": "zone-boundary point k = (0.5, 0.5, 0)", "valence_spin_splitting_meV": 0, "conduction_spin_splitting_meV": 0, "conduction_spin_splitting_coefficient_α_eV_Å": "under 0.05"}, "ground_state": {"method": "r²SCAN", "program": "dft", "energy_above_hull_meV_per_atom": 37, "magnetic_order": "none"}, "notes_on_the_results": {"notes": ["Without the coupling, neither edge is a threefold level that lies clear of the other bands, so no split-off energy is given.", "Spins at the valence edge: the band's two branches lie within 1 meV of each other. The edge lies 0.097 Å⁻¹ from Γ, where time reversal makes them meet, and 4.1 meV higher than the band there. That is more than the splitting, so the edge has been moved by something else, and no linear coefficient describes it.", "Spins at the conduction edge: the band's two branches lie within 1 meV of each other. Near the zone-boundary point k = (0.5, 0.5, 0) they have no splitting that is linear in k, or one with a coefficient under 0.05 eV Å. The fit gives about 0.017, which is too small to be resolved here."]}, "run_times": {"this_property": ["r²SCAN+SOC single point with band energies (11 atoms, 40 k-points, with a search for the band edges over many further k-points): 37 s on 16 vCPUs (AMD EPYC)."]}}